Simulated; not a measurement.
{"formula": "KHgF4", "space_group": "I4/mcm", "property": "relaxed structure and formation energy", "method": {"name": "r²SCAN", "program": "dft", "known_error": "On oxides and halides in our tests, it missed measured formation enthalpies by 0.07 eV per atom and volumes by 1% on average. Its competing phases and elements may have used any of our builds. Put on one zero, their energies agreed within 0.13 meV per atom in nine of ten, but about one magnetic run in fifty ended in another state."}, "notes": ["A learned potential took the relaxation's first steps, and DFT finished it. No distortion of lower symmetry was looked for, except any that an order of spins or orbitals brings, so the crystal may be unstable against one.", "The values with spin–orbit coupling rest on a further run, with no atom moved and the spins started along c. All the others leave it out.", "The hull is built from a list of measured and predicted phases of these elements, in the same method. Most of those were relaxed by a learned potential and then loosely by DFT, which in a few left the potential's cell as it was.", "The formation energy is relative to bcc K, solid Hg and F₂ molecules.", "Its gap is called direct or indirect in the zone of the magnetic cell, which is twice as large as the crystal's primitive cell and folds its bands.", "r²SCAN can choose the wrong magnetic order, or give one to a crystal that really has none."], "values": {"formation_energy_eV_per_atom": -1.938, "energy_above_hull_meV_per_atom": 0, "cohesive_energy_eV_per_atom": 2.74, "band_gap_eV": 1.06, "gap_is_direct": false, "least_direct_gap_eV": 1.08, "density_g_per_cm3": 5.21, "volume_Å3_per_atom": 16.77, "magnetic_order": "antiferromagnetic", "kind_of_order_is_decided_in_this_method": true, "net_moment_μB_per_formula_unit": 0.0, "formation_energy_with_spin_orbit_eV_per_atom": -1.946, "band_gap_with_spin_orbit_eV": 0.99, "dimensions_of_bonding": 3, "is_polar": false, "nearest_neighbours_Å": {"Hg–F": 2.05, "K–F": 2.67}, "neighbours": {"K": "8 F at 2.67 Å", "Hg": "4 F at 2.05 Å [HgF₄ square, angles 84 to 96°]", "F": "1 Hg at 2.05 Å and 2 K at 2.67 Å"}, "lowest_mixture_of_other_formulas": [{"formula": "K2HgF6", "space_group": "P-3m1", "share_of_atoms": 0.75, "formation_energy_eV_per_atom": -2.0, "structure_is_by_analogy": true}, {"formula": "HgF2", "space_group": "Fm-3m", "share_of_atoms": 0.25, "formation_energy_eV_per_atom": -1.614, "structure_is_from": "the Materials Project"}], "energy_above_that_mixture_meV_per_atom": -34}, "structure": {"cell": {"a": 5.777, "c": 12.06}, "sites": [["K", "4a", 0, 0, 0.25], ["Hg", "4d", 0, 0.5, 0], ["F", "16l", 0.1871, 0.6871, 0.1135]], "relaxed_in": "r²SCAN", "before_relaxation": {"source": "a guess, made by putting other elements into another crystal's structure, and relaxing or resizing it with learned potentials", "space_group": "I4/mcm", "cell": {"a": 5.881, "c": 11.778}, "sites": [["K", "4a", 0, 0, 0.25], ["Hg", "4d", 0, 0.5, 0], ["F", "16l", 0.1834, 0.6834, 0.1158]]}}, "notes_on_the_results": {"notes": ["Another structure of this formula, one from Alexandria in space group Fddd, lies 6 meV per atom above the crystal.", "The relaxed crystal is itself among the listed phases, one built by analogy with a form of LiAuF₄.", "At its size, the gap in r²SCAN is typically 20 to 40% too narrow, by our tests, and can be under half the real one."]}, "run_times": {"relaxation_and_ground_state": ["The learned potential PET-MAD, first guess at the structure, which DFT may not use (12 atoms): 11 s on 4 vCPUs (Intel Xeon).", "r²SCAN single point, 12 runs: from 6 s (12 atoms, 75 k-points, light settings) to 17 s (24 atoms, 32 k-points, spin-polarised, light settings) on 4 vCPUs, summing to 2.4 min.", "r²SCAN single point, 2 runs (24 atoms, spin-polarised): 8 s (36 k-points, light settings) and 11 s (100 k-points) on 16 vCPUs (AMD EPYC).", "r²SCAN relaxation (12 atoms, 5×5×5 k-mesh, spin-polarised, 6 steps): 9 s on 16 vCPUs (AMD EPYC).", "r²SCAN single point with band energies, 3 runs (24 atoms, spin-polarised): from 12 s (16 k-points, bands at 13 k-points) to 13 s (100 k-points, bands at 11 k-points) on 16 vCPUs (AMD EPYC), summing to 38 s.", "r²SCAN+SOC single point with band energies (24 atoms, 16 k-points, bands at 13 k-points): 30 s on 16 vCPUs (AMD EPYC).", "Together these used 36 vCPU-minutes."]}}